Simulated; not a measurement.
{"title": "ClF₃ breaking its Cl–F bond, on bare zinc-blende ZnS(110)", "sort": "an etchant's dissociation", "process": "chemical etching, by neutral molecules or atoms in a vacuum, with no ions, light or solvent", "equation": "the surface + ClF₃(g) → ClF₂ (on 1 S and 1 Zn) + F (on 1 Zn)", "notation": "A star marks an atom that is bound to the rest of the solid, a dot a dangling bond, and (g) one molecule or atom in the gas.", "surface": "bare zinc-blende ZnS(110).", "molecules": ["ClF₃, chlorine trifluoride"], "series": [{"series": "A molecule breaks one of its bonds on a bare surface (the surface: bare zinc-blende ZnS(110))", "what_changes": "the etchant", "here": "ClF₃"}, {"series": "A molecule breaks one of its bonds on a bare surface (the etchant: ClF₃)", "what_changes": "the surface and its site", "here": "bare zinc-blende ZnS(110)"}], "method": {"slab": "The slab was cut from the bulk crystal, with 5 atomic layers and a bare, relaxed back. The lowest 2 are held. For this record DFT relaxed all but the 24 held atoms of the slab's 60 (Zn₃₀S₃₀), in a periodic cell of 11.39 by 10.74 Å at 90° (1.22 nm²) that is 25 Å high.", "dft": "Plane-wave PAW DFT, with a cutoff of 570 eV (around which the plane waves fade out), a 2×2 mesh of k-points shifted from Γ by 0.5 and 0.5 of a step, Gaussian smearing of 0.01 eV and a dipole correction. Each gas is one molecule in a box, at the same cutoff. Structures were converged on r²SCAN+rVV10's own forces, to 0.03 eV/Å unless a doubt says otherwise, by our optimiser, in which a learned potential only chooses the next point. Each energy is then a single point with a search for lower electronic states, magnetic ones included. The values in HSE06-D3(BJ), rev-vdW-DF2 and RPBE are such single points on r²SCAN+rVV10's structures, and not those methods' own minima or saddles. RPBE has no dispersion term, so can put a state that dispersion binds, as it does a large adsorbed molecule, far too high.", "search": "Paths were searched with the potential PET-MAD (PET-MAD-S 1.6, learned from r²SCAN without spin), with D3(BJ) added. From 8 choices of reacting atoms it relaxed 112 poses with the bonds half made, tried to climb from 16 of them to saddles, and drove the bonds from 10 other starts, and found 14 paths, repeats included. The choices were of these sorts: with only F drawn to Zn; with F drawn to Zn and Cl to S; with F drawn to Zn and Cl to Zn. 6 of the lowest paths were then tried in DFT. The record gives one that runs downhill from the gas if there is one, and otherwise the lowest, preferring those without side reactions. Each saddle has a negative curvature in DFT, and was followed down on both sides. A lower path, or another reaction altogether, may exist. Any barrier between the gas and the path's start wasn't searched for in DFT. Beside those counts, a second search from 40 new starts, with another learned potential, offered DFT two further paths. The lowest product was sought from poses of the whole gas, and then by 651 relaxations in another learned potential, with the fragments set down at random sites or as in like cases' products. DFT relaxed 5 of the forms that those searches gave. The times that are listed leave out those searches' runs on the potentials.", "zero_point_terms": "They are harmonic, from the vibrations of 12 atoms at and around the reacting bonds, with all the others held.", "warnings": "The optimiser's points go through the program's interface for dynamics, which can warn of a trajectory's energy whenever the search jumps to an unrelated structure. A real change of electronic state at a given structure shows against its single point, and is then listed as a doubt."}, "known_errors": ["This sort of step hasn't been checked against measurements. Where 17 saddles from the same search were set against experiments, mostly for small molecules on silicon and metals, r²SCAN+rVV10's energy from the gas was off by 0.38 eV on average (70% of their mean size), and too low in 16.", "In a random 44 steps with a whole barrier, a harder search from another seed moved that by a mean 0.04 eV (3%), and lowered no highest saddle by over 0.05 eV, but in two it found only a barrier 0.3 or 0.5 eV (5 or 48%) higher. Of eight with a partial or stray path, it lowered one by 1.05 eV (75% of those barriers' mean). Of 11 with no barrier, it gave a saddle in one. ", "Energies are electronic ones, extrapolated to no smearing, with no zero-point, thermal or entropy terms and no spin–orbit coupling. They hold for this slab and coverage, and the slab's size wasn't varied for this case.", "The usual search tries only some starts, at nearby pairs of sites, so for a dissociation it can miss a much easier route, such as an attack from another side or by a farther atom."], "doubts": ["Some of these results are doubtful; see the notes after them."], "reacting_bonds": {"mechanism_searched": "One Cl–F bond parts. The halves were drawn towards open atoms of the surface, but are free to end anywhere, or to part further.", "site_and_mechanism": "with F drawn to Zn and Cl to S", "bonds_to_break": ["F63–Cl61"], "pairs_that_the_search_drew_together": ["Zn49–F63", "S55–Cl61"]}, "outcome": "One saddle was found on the path. The lowest product found with no other bond of the gas parted is ClF₂ (on 2 Zn) + F (on 1 S).", "values": [{"quantity": "barrier", "definition": "The energy of the saddle less that of the path's start.", "eV": {"r²SCAN+rVV10": 0.08, "HSE06-D3(BJ)": 0.19, "rev-vdW-DF2": 0.08, "RPBE": 0.25}, "agreement": "The slab's 3 methods with dispersion span 0.11 eV.", "zero_point_term_to_add_eV": {"r²SCAN+rVV10": -0.01}}, {"quantity": "saddle's energy from the gas", "definition": "The energy of the saddle less that of the reactants apart. It's negative where the saddle lies below the gas's level.", "eV": {"r²SCAN+rVV10": -1.15, "HSE06-D3(BJ)": -0.71, "rev-vdW-DF2": -1.11, "RPBE": -0.21}, "agreement": "The slab's 3 methods with dispersion agree on the sign, and span 0.44 eV, or 38% of r²SCAN+rVV10's value. RPBE, without dispersion, has the same sign as r²SCAN+rVV10.", "zero_point_term_to_add_eV": {"r²SCAN+rVV10": 0.0}}, {"quantity": "reverse barrier", "definition": "The energy of the saddle less that of the path's end.", "eV": {"r²SCAN+rVV10": 0.34, "HSE06-D3(BJ)": 0.57, "rev-vdW-DF2": 0.33, "RPBE": 0.43}, "agreement": "The slab's 3 methods with dispersion span 0.24 eV, or 71% of r²SCAN+rVV10's value.", "zero_point_term_to_add_eV": {"r²SCAN+rVV10": 0.01}}, {"quantity": "adsorption energy", "definition": "The energy of the path's start less that of the reactants apart. It's negative where the gas binds, before it reacts. Only places near the reacting sites were searched.", "eV": {"r²SCAN+rVV10": -1.23, "HSE06-D3(BJ)": -0.91, "rev-vdW-DF2": -1.18, "RPBE": -0.46}, "agreement": "The slab's 3 methods with dispersion agree on the sign, and span 0.32 eV, or 26% of r²SCAN+rVV10's value. RPBE, without dispersion, has the same sign as r²SCAN+rVV10.", "zero_point_term_to_add_eV": {"r²SCAN+rVV10": 0.01}}, {"quantity": "reaction energy", "definition": "The energy of the path's end less that of the reactants apart. It's negative where the step releases energy. The product is the minimum in which this path ends, and may not be the lowest.", "eV": {"r²SCAN+rVV10": -1.5, "HSE06-D3(BJ)": -1.29, "rev-vdW-DF2": -1.43, "RPBE": -0.64}, "agreement": "The slab's 3 methods with dispersion agree on the sign, and span 0.21 eV, or 14% of r²SCAN+rVV10's value. RPBE, without dispersion, has the same sign as r²SCAN+rVV10.", "zero_point_term_to_add_eV": {"r²SCAN+rVV10": -0.02}}, {"quantity": "reaction energy to the lowest product found", "definition": "The energy of the same bond's splitting, to the lowest product of a separate search over sites and conformers, which a learned potential proposed and DFT relaxed. No path to that product was calculated. This case's series take this value. In it Cl61 is bonded to F62 and F64; F63 is bonded to S60.", "eV": {"r²SCAN+rVV10": -3.16, "HSE06-D3(BJ)": -3.08, "rev-vdW-DF2": -2.93, "RPBE": -2.15}, "agreement": "The slab's 3 methods with dispersion agree on the sign, and span 0.23 eV, or 7% of r²SCAN+rVV10's value. RPBE, without dispersion, has the same sign as r²SCAN+rVV10."}], "rate_constants": {"about": "log₁₀ of rates in s⁻¹ over one saddle at one site, by harmonic transition-state theory. Each takes its method's energies, and r²SCAN+rVV10's quantum vibrations of the atoms that the zero-point terms cover, with those under 50 cm⁻¹ raised to that. The spread is that of the methods with dispersion. It isn't the whole error, since tunnelling, other paths, anharmonic motion and the other atoms' entropy are left out. None is given where a barrier is too low for the theory, or from a molecule that the method binds by under 3kT. They haven't been checked against measurements, and aren't rates of growth or etching.", "tables": [{"of": "From the path's start over the saddle. The molecule can desorb instead, so this doesn't rank gases by how readily they react.", "rates": [{"celsius": 25, "log10_per_second": {"r²SCAN+rVV10": 11.1, "HSE06-D3(BJ)": 9.1, "rev-vdW-DF2": 11.1, "RPBE": 8.1}, "spread_in_decades": 2.0}, {"celsius": 250, "log10_per_second": {"r²SCAN+rVV10": 11.6, "HSE06-D3(BJ)": 10.5, "rev-vdW-DF2": 11.6, "RPBE": 9.9}, "spread_in_decades": 1.1}, {"celsius": 600, "log10_per_second": {"r²SCAN+rVV10": 11.9, "HSE06-D3(BJ)": 11.2, "rev-vdW-DF2": 11.9, "RPBE": 10.9}, "spread_in_decades": 0.7}]}, {"of": "Backwards from the path's end over the saddle.", "rates": [{"celsius": 25, "log10_per_second": {"r²SCAN+rVV10": 5.4, "HSE06-D3(BJ)": 1.6, "rev-vdW-DF2": 5.7, "RPBE": 4.0}, "spread_in_decades": 4.1}, {"celsius": 250, "log10_per_second": {"r²SCAN+rVV10": 8.0, "HSE06-D3(BJ)": 5.8, "rev-vdW-DF2": 8.1, "RPBE": 7.1}, "spread_in_decades": 2.3}, {"celsius": 600, "log10_per_second": {"r²SCAN+rVV10": 9.3, "HSE06-D3(BJ)": 8.0, "rev-vdW-DF2": 9.4, "RPBE": 8.8}, "spread_in_decades": 1.4}]}]}, "notes": ["In the potential, 8 of the 14 paths that were found reached the product with no saddle."], "states": {"about": "All of these are r²SCAN+rVV10's, unless a key names another method. An atom's number is its place in the cell, and a bonded neighbour is any atom within about 1.3 times the sum of the covalent radii, which at a saddle can be a mere contact. Energies count from the surface before the step, with any arriving gas far away. An imaginary wavenumber is from DFT's curvature along a direction that the optimiser's model gave, so its size is a lower limit. A slab's gap and edges are those of the whole thin slab at its k-points, surface states and underside included, so they aren't the material's own. Those points omit Γ, so they can overstate even the slab's gap, and serve only to compare states. Where a molecule has no bound empty level, its LUMO is a state of its box. The dipole is the whole cell's, and is positive where its positive end is on top.", "in_order": [{"state": "the surface before the step", "is": "a minimum", "bonded_neighbours_Å": {"Zn49": "S56 2.25, S60 2.25, S43 2.27", "S55": "Zn50 2.25, Zn52 2.25, Zn40 2.31"}, "bader_charges_e": {"Zn49": 0.93, "S55": -0.91}, "gap_eV": {"r²SCAN+rVV10": 3.61, "HSE06-D3(BJ)": 4.31}, "band_edges_from_the_vacuum_eV": {"r²SCAN+rVV10": {"highest_filled": -6.5, "lowest_empty": -2.9}, "HSE06-D3(BJ)": {"highest_filled": -6.94, "lowest_empty": -2.63}}, "dipole_e_Å": 0.0}, {"state": "the arriving gas", "is": "a molecule of ClF₃", "lengths_Å": {"F63–Cl61": 1.61}, "bonded_neighbours_Å": {"Cl61": "F63 1.61, F62 1.71, F64 1.71", "F63": "Cl61 1.61"}, "bader_charges_e": {"Cl61": 1.31, "F63": -0.37}, "homo_lumo_gap_eV": {"r²SCAN+rVV10": 3.45, "HSE06-D3(BJ)": 5.12}}, {"state": "the path's start", "is": "a minimum", "energy_eV": -1.23, "lengths_Å": {"F63–Cl61": 1.74, "Zn49–F63": 3.79, "S55–Cl61": 2.48}, "bonded_neighbours_Å": {"Zn49": "S56 2.23, S60 2.24, S43 2.30", "S55": "Zn52 2.30, Zn50 2.30, Zn40 2.38, Cl61 2.48", "Cl61": "F62 1.69, F63 1.74, F64 1.98, S55 2.48", "F63": "Cl61 1.74"}, "bader_charges_e": {"Zn49": 0.92, "S55": -0.73, "Cl61": 1.02, "F63": -0.41, "sum over the atoms from the gas": -0.45}, "gap_eV": {"r²SCAN+rVV10": 2.07, "HSE06-D3(BJ)": 2.82}, "dipole_e_Å": -0.24, "other_bonds_since_the_reactants": "Zn51–F64 formed"}, {"state": "the saddle", "is": "a saddle", "energy_eV": -1.15, "lengths_Å": {"F63–Cl61": 1.84, "Zn49–F63": 2.62, "S55–Cl61": 2.4}, "imaginary_wavenumber_per_cm": 89, "bonded_neighbours_Å": {"Zn49": "S56 2.23, S60 2.26, S43 2.36", "S55": "Zn52 2.32, Zn50 2.32, Zn40 2.43, Cl61 2.40", "Cl61": "F62 1.69, F63 1.84, F64 1.99, S55 2.40", "F63": "Cl61 1.84"}, "bader_charges_e": {"Zn49": 0.98, "S55": -0.65, "Cl61": 0.92, "F63": -0.47, "sum over the atoms from the gas": -0.62}, "gap_eV": {"r²SCAN+rVV10": 1.64, "HSE06-D3(BJ)": 2.35}, "dipole_e_Å": -0.22, "other_bonds_since_the_reactants": "Zn51–F64 formed"}, {"state": "the path's end", "is": "a minimum", "energy_eV": -1.5, "lengths_Å": {"F63–Cl61": 2.78, "Zn49–F63": 1.83, "S55–Cl61": 2.1}, "bonded_neighbours_Å": {"Zn49": "F63 1.83, S56 2.31, S60 2.31, S43 2.46", "S55": "Cl61 2.10, Zn52 2.41, Zn50 2.44, Zn40 2.50", "Cl61": "F62 1.73, F64 1.91, S55 2.10", "F63": "Zn49 1.83"}, "bader_charges_e": {"Zn49": 1.11, "S55": -0.26, "Cl61": 0.69, "F63": -0.78, "sum over the atoms from the gas": -1.14}, "gap_eV": {"r²SCAN+rVV10": 1.02, "HSE06-D3(BJ)": 1.86}, "dipole_e_Å": -0.28, "other_bonds_since_the_reactants": "Zn51–F64 formed"}]}, "structures": {"about": "Positions in Å of the reacting groups and the atoms that hold them, with the vacuum along +z. The minima and saddles are r²SCAN+rVV10's. The slab is periodic in its plane, so two bonded atoms may be printed a cell apart.", "the path's start": "Zn40 5.72 13.37 11.76; S43 3.80 12.08 11.85; Zn49 3.80 10.36 13.37; Zn50 3.69 15.76 13.31; Zn51 7.56 10.62 13.62; Zn52 7.75 15.78 13.30; S55 5.73 14.75 13.70; S56 5.70 9.30 13.88; S60 1.88 9.31 13.87; Cl61 5.62 12.92 15.38; F62 4.12 13.54 15.85; F63 5.43 11.64 16.54; F64 7.37 12.16 14.88", "the saddle": "Zn40 5.70 13.37 11.74; S43 3.80 12.06 11.92; Zn49 3.87 10.37 13.57; Zn50 3.65 15.79 13.30; Zn51 7.55 10.59 13.62; Zn52 7.77 15.79 13.30; S55 5.71 14.81 13.70; S56 5.75 9.20 13.84; S60 1.90 9.31 13.91; Cl61 5.38 12.86 15.07; F62 3.83 13.47 15.36; F63 4.76 11.31 15.84; F64 7.22 12.12 14.86", "the path's end": "Zn40 5.67 13.21 11.61; S43 3.78 12.01 11.85; Zn49 3.73 10.62 13.88; Zn50 3.56 15.85 13.33; Zn51 7.44 10.63 13.57; Zn52 7.94 15.90 13.23; S55 5.78 14.85 13.50; S56 5.64 9.33 13.93; S60 1.86 9.26 13.89; Cl61 5.76 13.78 15.30; F62 4.69 14.95 15.99; F63 3.62 12.02 15.05; F64 6.98 12.48 14.63"}, "notes_on_the_results": {"doubts": ["One of the potential's lowest adsorbed complexes reacted as DFT relaxed it, by this step or another, so there may be a way with no barrier."]}, "run_times": ["search for the step's paths with the learned potential PET-MAD and D3(BJ) (64 atoms): 1,206 s on 16 vCPUs (Intel Xeon).", "starts for a second search with the learned potential PET-MAD and D3(BJ) (64 atoms): 151 s on 8 vCPUs (Intel Xeon).", "searches for saddles and their ends with a learned potential, and not DFT (64 atoms): 51 s on one shared H100.", "single points on a second search's paths with the learned potential PET-MAD and D3(BJ) (64 atoms): 49 s on 4 vCPUs (Intel Xeon).", "r²SCAN+rVV10 relaxation, with the learned potential PET-MAD choosing the steps, 12 runs (60 to 64 atoms): 99 to 740 s each on 16 vCPUs (AMD EPYC, AMD EPYC 9755, Intel Xeon, Intel Xeon 6975P-C).", "r²SCAN+rVV10 single point, with a search for lower electronic states, 15 runs (60 to 64 atoms): 83 to 1,285 s each on 16 vCPUs (AMD EPYC, AMD EPYC 9755, Intel Xeon, Intel Xeon 6975P-C, Intel Xeon Platinum 8488C).", "r²SCAN+rVV10 relaxation of a molecule in the DFT code, with the learned potential PET-MAD choosing the steps (4 atoms): 16 s on 8 vCPUs (AMD EPYC).", "r²SCAN+rVV10 single point of a molecule in the DFT code, with a search for lower electronic states (4 atoms): 16 s on 8 vCPUs (AMD EPYC).", "r²SCAN+rVV10 search for saddles and their ends in the DFT code, with the learned potential PET-MAD choosing the steps (64 atoms): 6,271 s on 16 vCPUs (Intel Xeon).", "rev-vdW-DF2 single point, with a search for lower electronic states, 2 runs (60 to 64 atoms): 80 to 163 s each on 16 vCPUs (Intel Xeon, Intel Xeon 6975P-C).", "RPBE single point, with a search for lower electronic states, 2 runs (60 to 64 atoms): 98 to 113 s each on 16 vCPUs (Intel Xeon, Intel Xeon Platinum 8375C).", "HSE06-D3(BJ) single point, with a search for lower electronic states (64 atoms): 18 s on one H100.", "ωB97M-V single point, with a search for lower electronic states (64 atoms): 53 s on one H100.", "rev-vdW-DF2 single point of a molecule in the DFT code, with a search for lower electronic states (4 atoms): 15 s on 8 vCPUs (AMD EPYC).", "RPBE single point of a molecule in the DFT code, with a search for lower electronic states (4 atoms): 6 s on 8 vCPUs (AMD EPYC).", "HSE06-D3(BJ) single point of a molecule in the DFT code, with a search for lower electronic states (4 atoms): 34 s on 8 vCPUs (Intel Xeon).", "HSE06-D3(BJ) single point, with a search for lower electronic states (60 atoms): 471 s on 16 vCPUs (AMD EPYC).", "rev-vdW-DF2 single points on 3 structures in the DFT code, with a search for lower electronic states (64 atoms): 566 s on 16 vCPUs (Intel Xeon).", "RPBE single points on 3 structures in the DFT code, with a search for lower electronic states (64 atoms): 232 s on 16 vCPUs (Intel Xeon).", "HSE06-D3(BJ) single points on 3 structures in the DFT code, with a search for lower electronic states (64 atoms): 59 s on one H100.", "r²SCAN+rVV10 force constants by finite differences in the DFT code, 4 runs (60 to 64 atoms): 929 to 2,218 s each on 16 vCPUs (AMD EPYC, Intel Xeon).", "r²SCAN+rVV10 force constants by finite differences in the DFT code (4 atoms): 137 s on 8 vCPUs (Intel Xeon)."]}